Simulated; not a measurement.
{"formula": "SrMgSbF", "space_group": "P4/nmm", "property": "point defect", "of": {"defect": "O on Sb's site"}, "method": {"name": "r²SCAN supercell at one k-point, searched from several starting structures in PBEsol, corrected for its size, and set against HSE06's band edges", "program": "VASP 6.6.1, with our DFT code for the band edges and the permittivity, and pydefect 0.10.1 for the correction"}, "notes": ["Charges from +1 to −1 were calculated, in a supercell of 48 atoms whose images lie 10.0 Å apart. There, at one mean-value k-point, away from Γ, VASP relaxed nine defect structures with PBEsol, and then, with r²SCAN, the best at each charge that the defect held. A relaxation stops, often at its first step in the second functional, once it is predicted to gain under 4 meV more in the first or 8 meV in the second, and that gain is counted. One that runs out of steps may have up to 50 meV left. The size correction (after Kumagai and Oba) uses a static permittivity of 14.8 to 15.7 by axis.", "F₂ and O₂ are taken as no richer than at 1000 K and 1 bar, and all else is at 0 K.", "Only the nearest neighbours are listed, so longer bonds may be left out.", "The remaining notes are on the crystal's structure and ground state.", "The gap in r²SCAN is typically 20 to 30% too narrow, by our tests.", "With spin–orbit coupling a gap in r²SCAN is usually too narrow, so it needn't be nearer the real one than the gap without."], "structure": {"origin_choice": 2, "cell": {"a": 4.467, "c": 9.442}, "sites": [["Sr", "2c", 0.25, 0.25, 0.3725], ["Mg", "2a", 0.75, 0.25, 0], ["Sb", "2c", 0.25, 0.25, 0.8121], ["F", "2b", 0.75, 0.25, 0.5]], "relaxed_in": "r²SCAN", "starting_structure": "a calculated one from the Alexandria database"}, "values": {"host_band_gap_eV": 1.69, "stable_charges": [1, 0], "transition_levels": [{"charges": "+1/0", "above_valence_band_eV": 1.67, "below_conduction_band_eV": 0.02, "kind": "shallow donor"}], "formation_energy_with_fermi_level_at_valence_band_top_eV": {"+1": 0.47, "0": 2.13, "-1": 4.12}, "formation_energy_with_fermi_level_in_mid_gap_eV": 1.31, "growth_for_these_energies": {"favours_the_defect": "most", "chemical_potentials_from_elements_at_0_K_eV": {"O": -5.95, "Sb": -1.89}, "in_equilibrium_with": ["the phases into which the crystal would decompose, in its place", "elemental Mg", "solid SrMg₂Sb₂ from the Materials Project", "solid MgO from the Materials Project", "solid Sr₂MgSb₂ from OQMD"]}}, "ground_state": {"method": "r²SCAN", "program": "our DFT code", "energy_above_hull_meV_per_atom": 24, "magnetic_order": "none"}, "notes_on_the_results": {"notes": ["Aligned by the mean electrostatic potential, HSE06's valence-band top lies 0.20 eV below r²SCAN's, and its conduction-band bottom 0.03 eV below r²SCAN's, whose gap is 1.52 eV with the supercell's settings. These values leave out spin–orbit coupling, which narrows the ground state's gap by 0.17 eV. Unless it is said below, a deep level stays put while those edges move, so its depth changes by that edge's shift.", "The level (+1/0) is shallow: no deeper state of its electron was found by a search that began in PBEsol, and a hydrogen-like model with a calculated band mass of 0.31 free-electron masses binds it by roughly 0.019 eV. No negative state was found to be stable in the gap (though the crossing (+1/−1) lies only 0.14 eV inside the conduction band).", "At a charge of +1, it has 4 Mg at 2.07 Å, where Sb had 4 Mg at 2.85 Å and 4 Sr at 3.61 Å (of which 4 Sr are now 4.63 Å away), and lies 1.5 Å off the site.", "At a charge of −1 it or the atoms near it can rearrange, but the best such structure that was found misses being stable by 0.30 eV where it comes nearest: it has 4 Mg at 1.97 to 2.10 Å, where Sb had 4 Mg at 2.85 Å and 4 Sr at 3.61 Å (of which 4 Sr are now 4.73 to 4.83 Å away), and lies 1.8 Å off the site.", "These energies put the crystal 24 meV per atom above its competing phases of other formulas, which is within the functional's error, so it is taken as level with them, which narrows the chemical potentials' range or fixes them."], "on_the_method": {"known_error": "Twenty donors' levels were 0.15 eV from measured ones on average, but the seven deeper than 0.1 eV were 0.4 off and the worst 1.4; formation energies were 0.5 eV off for Schottky and Frenkel pairs, nearly all in halides, and a like calculation of neutral oxygen vacancies was 0.8 eV off."}}, "run_times": {"this_property": ["Our DFT code, HSE06 single point with band energies (8 atoms, 75 k-points, bands at 3 k-points): 37 s on 16 vCPUs (AMD EPYC).", "Our DFT code, r²SCAN single point with band energies (8 atoms, 147 k-points, bands at 4 k-points): 7 s on 4 vCPUs (AMD EPYC).", "Our DFT code, r²SCAN DFPT Γ-point phonons, permittivity and Born charges with their ground state (8 atoms, 72 k-points, 200-point k-mesh for the density and further k-points of its own for the field's response): 53 s on 16 vCPUs (AMD EPYC).", "pydefect, finite-size charge corrections, 9 runs: 2 to 3 s each on 4 vCPUs, summing to 22 s.", "Its runs, timed or not, include those on the perfect crystal, and any on an element, but not those behind its hull of competing phases."]}}